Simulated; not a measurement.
{"formula": "Ag2GeSeS2", "space_group": "Cmc2_1", "property": "elastic stiffness", "method": {"name": "r²SCAN, from the stresses under strains of about 1% with the atoms relaxed, at 0 K", "program": "dft", "known_error": "In our tests of r²SCAN on semiconductors and insulators without moments, the bulk modulus was typically 6% from the measured one (167 crystals), and the shear modulus 4%, mostly too high (57)."}, "notes": ["The constants are the independent ones, in Voigt's notation, with x along a and y in the plane of a and b.", "The first three moduli are a polycrystal's, as Hill's means of Reuss's and Voigt's bounds, and they give the sound speeds and the Debye temperature. The hydrostatic bulk modulus is a single crystal's, in the limit of zero pressure. The minimum conductivity is Cahill's estimate of what vibrations alone would carry in the same solid fully disordered, at high temperature, and isn't the crystal's.", "An elastically stable crystal can still have unstable vibrations.", "The remaining notes are on the crystal's structure and ground state.", "r²SCAN puts Cu's and Ag's filled d levels too high, so such a compound's gap is typically 0.6 to 1.1 eV too narrow, and can close."], "structure": {"cell": {"a": 11.934, "b": 7.116, "c": 6.653}, "sites": [["Ag", "8b", 0.1677, 0.1425, 0], ["Ge", "4a", 0, 0.3343, 0.4588], ["Se", "4a", 0, 0.3472, 0.8301], ["S", "8b", 0.1555, 0.1912, 0.3757]], "relaxed_in": "r²SCAN", "starting_structure": "a calculated one, made by putting other elements into a structure from the Materials Project or the Crystallography Open Database and relaxing it with the learned potential PET-OMat"}, "values": {"bulk_modulus_GPa": 54.6, "shear_modulus_GPa": 13.8, "young_modulus_GPa": 38.2, "poisson_ratio": 0.38, "elastically_stable": true, "elastic_constants_GPa": {"C11": 68.4, "C12": 47.0, "C13": 40.9, "C22": 75.5, "C23": 45.1, "C33": 82.9, "C44": 12.5, "C55": 13.2, "C66": 13.0}, "density_g_per_cm3": 5.07, "hydrostatic_bulk_modulus_GPa": 54.3, "bulk_modulus_bounds_GPa": [54.3, 54.8], "shear_modulus_bounds_GPa": [13.6, 14.0], "universal_anisotropy_index": 0.14, "bulk_over_shear_modulus": 3.95, "young_moduli_along_x_y_z_GPa": [36.2, 38.3, 51.8], "linear_compressibilities_along_x_y_z_per_TPa": [7.88, 5.12, 5.39], "longitudinal_sound_speed_km_per_s": 3.79, "transverse_sound_speed_km_per_s": 1.65, "mean_sound_speed_km_per_s": 1.86, "debye_temperature_K": 194, "minimum_lattice_thermal_conductivity_W_per_m_K": 0.48}, "ground_state": {"method": "r²SCAN", "program": "dft", "energy_above_hull_meV_per_atom": 8, "magnetic_order": "none"}, "run_times": {"this_property": ["r²SCAN relaxation in a fixed cell for the elastic constants, 7 runs (12 atoms, 192 k-points): from 36 s (2 steps) to 2.7 min (6 steps) on 16 vCPUs, summing to 12 min.", "r²SCAN single point for the elastic constants (12 atoms, 192 k-points): 21 s on 4 vCPUs (AMD EPYC).", "Together these used 3.3 vCPU-hours."]}}